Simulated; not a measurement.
{"material": "amorphous Si₈₂Zr₁₈ oxynitride with 82% N", "family": "silicate glasses and oxynitrides", "design": {"base": "Si", "second": "Zr", "second_percent": 18, "third": null, "third_percent": 0, "fourth": null, "fourth_percent": 0, "nitrogen": 82}, "nominal_atomic_percent": {"N": 48.09, "O": 10.56, "Si": 33.91, "Zr": 7.44}, "method": "One cell of this glass, which learned potentials quenched from the melt and DFT then relaxed. One cell's values scatter about the glass's. Springs kept the hot anions from pairing. So fast a quench leaves more disorder than a real glass has, and the composition may really crystallise or unmix. VASP then calculated the cells in r²SCAN+rVV10 at one k-point, without spin. A cell counts as relaxed if no force is over 0.15 eV/Å. A learned potential proposes how the ions follow a strain or a field, and directions in which it slides are pinned. That can leave one cell's modulus a fifth too high. The moduli are Voigt's averages, an upper bound. Neighbours are counted within 1.32 times the cation's usual distance to its three nearest anions, and their means are over the cations. The mean bond length averages each kind of bond's median. The formation energy is from the elements' crystals and molecules, whose runs had their own cutoff and k-meshes, with no correction. The electrons' responses are plain r²SCAN's. The spectrum is of independent electrons on a finer mesh, with the empty bands raised by HSE06's shift. Tauc's line is fitted where α is 30,000 to 200,000 per cm, and no gap is given where it ends well below the cells' lowest transitions. The index is at 633 nm, from ε∞ in a finite field, with that spectrum's dispersion.", "check_against_measurements": {"summary": "Against measurements on dense films and bulk glasses of oxides and oxynitrides, this method's mean error, and its root-mean-square error in a change, were: density 1% low and 5% (45 cases); Young's modulus 18% low and 21% (29 cases); index 1% high and 3% (34 cases); dielectric constant κ 3% low and 37% (76 cases); Tauc gap 13% low and 23% (31 cases, and 1 with no value). Over amorphous materials of all sorts, they were 1% high and 2% for 50 bond lengths, and 1% high and 13% for 53 coordination numbers. No formation energy or thermal conductivity was compared.", "properties": {"density": {"bar": "met", "least_change_taken_as_resolved": "12%"}, "Young's modulus": {"bar": "missed, with an error in a change of 21% (23% among films), against a bar of 11% and 64% for predicting no change", "least_change_taken_as_resolved": "26%"}, "refractive index": {"bar": "missed, with an error in a change of 4.1% among films, against a bar of 3.5% and 19% for predicting no change", "least_change_taken_as_resolved": "7%"}, "dielectric constant κ": {"bar": "missed, with an error in a change of 37% (45% among films), against a bar of 15% and 90% for predicting no change", "least_change_taken_as_resolved": "45%"}, "Tauc gap": {"bar": "missed, with an error in a change of 23%, against a bar of 9% and 39% for predicting no change", "least_change_taken_as_resolved": "26%"}, "mean bond length": {"bar": "missed, with an error in a change of 2.7% among films, against a bar of 2% and 22% for predicting no change", "least_change_taken_as_resolved": "4%"}, "mean coordination number": {"bar": "missed, with an error in a change of 13% (15% among films), against a bar of 10% and 69% for predicting no change", "least_change_taken_as_resolved": "17%"}}}, "atoms_in_the_cell": {"N": 50, "O": 11, "Si": 35, "Zr": 8}, "density_g_per_cm3": 3.556, "youngs_modulus_gpa": 193.44, "mean_coordination": 4.256, "mean_bond_length_angstrom": 1.813, "formation_energy_ev_per_atom": -1.499, "bulk_modulus_gpa": 145.286, "shear_modulus_gpa": 75.675, "failures": [], "structure_from_the_learned_potential": {"cubic_cell_side_angstrom": 10.655, "positions_angstrom": {"N": [[2.085, 1.065, 2.031], [3.082, 8.311, 8.958], [8.225, 5.325, 6.48], [2.441, 5.541, 3.41], [9.437, 5.546, 9.59], [9.618, 1.545, 5.927], [7.348, 6.072, 0.927], [4.725, 4.469, 10.006], [8.342, 8.631, 10.646], [9.235, 4.453, 1.798], [9.818, 1.429, 8.958], [6.15, 10.03, 9.403], [9.457, 9.948, 7.2], [1.335, 1.212, 7.231], [0.096, 8.327, 1.924], [6.097, 3.92, 7.611], [4.983, 8.63, 7.273], [3.072, 3.294, 7.664], [2.891, 2.583, 4.332], [9.661, 6.492, 3.76], [2.98, 3.624, 1.353], [4.797, 5.789, 1.965], [9.304, 1.72, 2.976], [2.495, 9.458, 6.342], [5.074, 1.836, 6.244], [4.326, 0.98, 0.588], [10.27, 7.173, 7.429], [10.609, 3.701, 7.511], [3.094, 6.514, 0.024], [0.444, 7.852, 10.012], [7.563, 7.84, 7.921], [4.217, 6.047, 7.933], [10.078, 10.573, 0.603], [0.817, 3.174, 3.08], [4.3, 4.485, 5.433], [8.403, 7.979, 5.606], [7.539, 0.585, 1.207], [3.223, 8.909, 3.483], [8.887, 9.521, 3.383], [7.083, 5.184, 3.538], [7.502, 1.337, 7.711], [6.096, 3.41, 1.474], [1.867, 1.688, 9.982], [0.729, 8.408, 4.664], [3.715, 0.348, 8.443], [1.596, 5.182, 6.026], [7.682, 3.786, 10.052], [5.688, 2.029, 9.374], [3.5, 7.096, 5.355], [7.256, 2.457, 4.82]], "O": [[5.725, 7.454, 9.711], [5.984, 6.512, 5.966], [2.45, 9.185, 0.682], [7.275, 10.527, 5.481], [5.915, 8.399, 1.442], [9.358, 4.013, 4.436], [0.969, 0.426, 4.164], [6.247, 8.484, 4.094], [10.417, 2.568, 0.593], [1.37, 5.558, 8.735], [5.449, 0.662, 3.743]], "Si": [[10.51, 2.009, 7.47], [8.77, 5.165, 3.285], [4.084, 6.978, 9.366], [2.924, 5.509, 4.987], [2.516, 1.585, 8.376], [8.939, 2.397, 4.533], [6.156, 1.197, 5.057], [1.664, 1.736, 3.517], [7.477, 6.83, 6.499], [2.475, 8.431, 4.95], [0.179, 1.323, 10.322], [8.942, 0.225, 2.132], [7.662, 9.067, 4.507], [0.03, 6.525, 8.978], [8.544, 4.996, 0.282], [8.427, 0.505, 6.641], [1.512, 4.446, 7.532], [2.126, 7.973, 10.349], [4.566, 4.424, 8.285], [9.077, 8.345, 7.21], [3.473, 9.438, 7.728], [6.177, 8.62, 8.512], [2.846, 1.897, 0.785], [3.723, 2.906, 5.764], [10.139, 8.094, 3.453], [4.59, 7.085, 6.624], [10.121, 3.019, 2.087], [6.308, 5.069, 2.023], [6.085, 2.205, 7.706], [2.314, 3.986, 2.942], [6.98, 7.681, 0.461], [3.793, 5.082, 0.752], [6.068, 3.414, 10.388], [10.01, 8.708, 0.442], [4.916, 0.537, 9.688]], "Zr": [[0.624, 10.283, 5.981], [1.693, 9.687, 2.411], [6.383, 4.345, 5.389], [8.082, 0.233, 9.883], [8.59, 4.133, 8.241], [4.788, 7.711, 2.937], [10.282, 5.904, 5.687], [5.829, 1.418, 1.932]]}}, "structure_relaxed_by_dft": {"cubic_cell_side_angstrom": 10.653, "positions_angstrom": {"N": [[2.067, 1.056, 2.032], [3.081, 8.31, 8.974], [8.227, 5.31, 6.487], [2.43, 5.552, 3.393], [9.44, 5.52, 9.56], [9.618, 1.547, 5.922], [7.346, 6.061, 0.91], [4.723, 4.477, 10.0], [8.332, 8.633, 10.639], [9.24, 4.461, 1.79], [9.826, 1.463, 8.94], [6.158, 10.039, 9.392], [9.454, 9.959, 7.223], [1.344, 1.205, 7.224], [0.078, 8.348, 1.92], [6.083, 3.916, 7.6], [4.978, 8.631, 7.274], [3.071, 3.303, 7.653], [2.893, 2.584, 4.328], [9.673, 6.489, 3.774], [2.971, 3.621, 1.35], [4.796, 5.786, 1.962], [9.293, 1.718, 2.972], [2.475, 9.424, 6.36], [5.052, 1.803, 6.261], [4.316, 0.974, 0.599], [10.286, 7.173, 7.426], [10.612, 3.721, 7.457], [3.082, 6.499, 0.02], [0.444, 7.84, 10.017], [7.567, 7.838, 7.929], [4.218, 6.051, 7.92], [10.059, 10.579, 0.583], [0.811, 3.17, 3.088], [4.316, 4.479, 5.396], [8.411, 7.979, 5.617], [7.524, 0.599, 1.197], [3.235, 8.931, 3.491], [8.865, 9.515, 3.383], [7.082, 5.199, 3.53], [7.515, 1.385, 7.716], [6.098, 3.403, 1.473], [1.866, 1.693, 9.975], [0.743, 8.416, 4.646], [3.715, 0.347, 8.441], [1.623, 5.206, 6.021], [7.682, 3.774, 10.046], [5.674, 2.028, 9.385], [3.544, 7.097, 5.305], [7.241, 2.449, 4.828]], "O": [[5.717, 7.458, 9.718], [5.995, 6.496, 5.983], [2.45, 9.166, 0.707], [7.277, 10.53, 5.502], [5.927, 8.388, 1.467], [9.342, 4.01, 4.43], [0.976, 0.437, 4.191], [6.235, 8.482, 4.13], [10.416, 2.569, 0.598], [1.373, 5.539, 8.733], [5.456, 0.639, 3.752]], "Si": [[10.529, 2.027, 7.448], [8.773, 5.174, 3.276], [4.082, 6.966, 9.366], [2.937, 5.508, 4.965], [2.52, 1.583, 8.373], [8.926, 2.393, 4.53], [6.143, 1.185, 5.074], [1.665, 1.738, 3.518], [7.488, 6.823, 6.515], [2.485, 8.428, 4.946], [0.174, 1.337, 10.311], [8.925, 0.224, 2.127], [7.659, 9.058, 4.522], [0.039, 6.52, 8.971], [8.549, 4.989, 0.268], [8.428, 0.521, 6.657], [1.53, 4.449, 7.518], [2.128, 7.961, 10.358], [4.562, 4.429, 8.276], [9.088, 8.348, 7.225], [3.47, 9.429, 7.736], [6.18, 8.622, 8.511], [2.839, 1.892, 0.791], [3.737, 2.903, 5.756], [10.138, 8.093, 3.452], [4.595, 7.093, 6.613], [10.111, 3.02, 2.091], [6.306, 5.068, 2.012], [6.067, 2.204, 7.714], [2.299, 3.995, 2.93], [6.977, 7.674, 0.465], [3.789, 5.076, 0.753], [6.065, 3.419, 10.386], [10.0, 8.711, 0.433], [4.909, 0.528, 9.699]], "Zr": [[0.623, 10.277, 5.989], [1.693, 9.682, 2.422], [6.392, 4.361, 5.366], [8.073, 0.256, 9.876], [8.573, 4.105, 8.234], [4.786, 7.697, 2.966], [10.293, 5.886, 5.688], [5.819, 1.413, 1.946]]}}, "run_times": ["melt and quench on the learned potential PET-MAD-S 1.6 (with VASP's single points, to correct its pressure), 6 runs (97 to 104 atoms): 6,626 to 8,564 s each on 4 vCPUs (AMD EPYC).", "r²SCAN+rVV10 relaxation in VASP, 6 runs (97 to 104 atoms): 256 to 514 s each on 16 vCPUs (AMD EPYC, Intel Xeon).", "r²SCAN response to a field in VASP, 4 runs (97 to 104 atoms): 953 to 1,947 s each on 16 vCPUs (AMD EPYC).", "r²SCAN+rVV10 force constants in VASP, 4 runs (97 to 104 atoms): 361 to 1,047 s each on 16 vCPUs (AMD EPYC, Intel Xeon).", "r²SCAN+rVV10 elastic constants in VASP, 6 runs (97 to 104 atoms): 474 to 1,023 s each on 16 vCPUs (AMD EPYC, Intel Xeon).", "HSE06 levels in VASP, 4 runs (97 to 104 atoms): 101 to 198 s each on 16 vCPUs (AMD EPYC, Intel Xeon).", "r²SCAN optical spectrum in VASP, 4 runs (97 to 104 atoms): 462 to 660 s each on 16 vCPUs (AMD EPYC, Intel Xeon)."]}